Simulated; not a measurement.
{"fragment": "Mo(N(CH3)2)4", "formula": "MoC8H24N4", "covered_by": "O*, 18 in the cell, or 10.8 a nm²", "face": "Mo(321)", "about": "Part of a network of reactions for the thermal atomic layer deposition of Mo on itself. The slab was cut from the crystal at rev-vdW-DF2's lattice (a = 3.149 Å), and is 8.2 Å thick, with its lowest 45% of atoms held. It has narrow (110) terraces, between close-packed steps. In rev-vdW-DF2's tests of this slab with Cl, CO and an adatom, a finer k-mesh than the energies' moved an energy of adsorption by up to 0.02 eV (0.9%), a wider cell (where the site was the same) by 0.010 eV (0.5%), and more held layers by 0.007 eV (0.4%), where the percentages are of those energies' mean size.", "method": "Plane-wave PAW DFT in our DFT code. rev-vdW-DF2 made the structures and vibrations, from starts that learned potentials proposed, and r²SCAN+rVV10, optB88-vdW and RPBE are single points on those structures. optB88-vdW is close kin to rev-vdW-DF2, so their agreement shows little. RPBE has no dispersion, so it binds large fragments too weakly, to the slab and to each other. A star marks what is adsorbed. Energies are electronic, with no zero-point energy unless they say so. PET-MAD ran with D3 dispersion. The slab is Mo99, with its lowest 45 atoms held, in a cell of 1.67 nm² by 30 Å, with a dipole correction. Its k-mesh is 2×2 shifted for structures and 2×2 shifted for energies, which are extrapolated from a Gaussian smearing of 0.2 eV. Each energy had a search for lower electronic states. rev-vdW-DF2's also tested for a magnet, and the other methods have spin only where it found one. In a bond or a structure the slab's atoms are marked (s) and the layer's (l), and z is from the slab's highest atom under the layer alone. Atoms count as bonded within 1.22 times the sum of their covalent radii plus 0.1 Å, and hollows of different stacking aren't told apart. Wavenumbers are with the slab held still, so by the reduced mass the stretch of a bond to one of its atoms is too low, by up to about half where that atom is much the lighter. The layer is held still too, so the stretch of a heavy atom's bond to one of its light atoms can be several times too low. The layer's copies are spectators, and whatever the equation names is added to them. Every structure has that same count, which stay whole on the slab but are arranged anew, and its energy is taken against the layer alone, as its own search arranged it, which needn't be the lowest way. What is added can squeeze the spectators into the rest of a small cell, which can cost more than on a wide face at this coverage. Only a metal atom that is added, bare or in a complex, may bond to spectators, and not if one of its ligands is their like. Any other bond to one counts as another species, and so as another step. Whether such a layer would form, or last at a process's temperature, isn't tested here.", "the_layer_alone_in_rev-vdW-DF2": {"copies_by_their_bonds": {"O to 3 Mo": 18}}, "known_errors": ["Against 9 binding energies of H, O and small molecules on Ru, Rh and Ir, derived from measurements, the mean absolute error was 0.33 eV (29% of the mean size) in rev-vdW-DF2, 0.49 (43%) in r²SCAN+rVV10, 0.33 (29%) in optB88-vdW and 0.29 (25%) in RPBE. In rev-vdW-DF2, all of them were too strong. RPBE's error is mostly that of NH₃ and two alkanes, which it binds too weakly or not at all. In rev-vdW-DF2, 7 differences between them of over 0.2 eV (0.61 on average) were 25% off, and 100% had the right sign. So rev-vdW-DF2 missed our pass mark (0.2 eV and 25%, with differences under 50% off and 85% right in sign). Trends between faces are barely tested. No measured case had a halogen, a precursor or a large ligand, or was on Mo or a compound.", "In all 26 whole reactions that were checked against tabulated enthalpies (of metal halides, carbonyls and RuO₄), all four methods put the way from the gaseous precursor to the film too far uphill, by a mean 1.6 to 1.9 eV a molecule (47% to 57% of the mean size). Their spread doesn't show this error, and how it's shared among the steps is unknown.", "That check is of clean faces. Among spectators only two values were checked, water's binding among O on Ru and CO's barrier to burning among O on Rh (with 0.44 of a layer, against the measured 0.5), and the mean absolute error was 0.18 eV (20% of the mean size) in rev-vdW-DF2, 0.33 (37%) in r²SCAN+rVV10, 0.18 (21%) in optB88-vdW and 0.27 (30%) in RPBE. These are too few for a pass.", "A lower arrangement may exist. A fragment that is no step's reactant has seldom had such a start.", "Of 161 random states and tops on covered faces, a search twice as long from another seed found one lower by over 0.1 eV for 29 (18%), by 1.12 eV at most, and only a higher one for 25. It found one for 1 of the 2 that had none.", "In 14 random cases with no spin in the narrower cells, VASP's r²SCAN+rVV10 gave the saddles' heights over their two ends within 0.008 eV of this program's on average (1.0% of their mean size), and 0.04 eV at worst."], "search": "The learned potential PET-MAD relaxed 56 starts, and then 40 changes to the lowest. The starts brought the free molecule down onto the layer or into a hole in it, or took its poses from the clean face, so a lower form may lie behind a barrier. One more had DFT's state on the clean face, held while the spectators settled. Some were set aside, as it broke up (2 starts). Another learned potential relaxed the lowest again. DFT relaxed 6 of the proposed structures. The given state is from one that was taken from the path of a step.", "reaction": "Mo(N(CH3)2)4(g) → Mo(N(CH3)2)4*", "its_energy_eV": {"covered": {"rev-vdW-DF2": -3.23, "r²SCAN+rVV10": -3.51, "optB88-vdW": -3.6, "RPBE": 0.09, "range": "3.69 eV, 142% of their mean size (0.37 eV without RPBE)", "signs": "differ, but only by RPBE's"}, "clean": {"rev-vdW-DF2": -4.31, "r²SCAN+rVV10": -4.8, "optB88-vdW": -4.26, "RPBE": -0.95}}, "rise_from_the_clean_face_eV": {"rev-vdW-DF2": 1.09, "r²SCAN+rVV10": 1.3, "optB88-vdW": 0.66, "RPBE": 1.03, "range": "0.64 eV, 63% of their mean size (0.64 eV without RPBE)", "signs": "agree"}, "entrance": "PET-MAD pressed the molecule through the layer onto the slab and lifted it off in several ways, and DFT relaxed only the highest point of the lowest one or two, with the height of its centre held and springs that keep its bonds from stretching far, which can raise it. A point whose layer then moved by over 0.8 Å is passed over, so the easiest way in may be lower. It lay 3.4 Å from the slab, and at -1.48 eV against the free molecule in rev-vdW-DF2. So no clear barrier over the gas was seen, but the potential may hide one further in.", "in_rev-vdW-DF2": {"bonded": "Mo to 3 Mo; N to 1 Mo (×3)", "bonded_on_the_clean_face": "Mo to 4 Mo; N to 1 Mo (×3); C to 1 Mo (×2)", "bonds_to_the_slab_Å": {"Mo1–Mo(s)": [2.69, 2.71, 3.09], "N6–Mo(s)": [2.17], "N24–Mo(s)": [2.18], "N33–Mo(s)": [2.17]}, "own_bonds_Å": {"Mo1–N6": 2.08, "C2–N6": 1.49, "N6–C7": 1.48, "Mo1–N15": 2.03, "C11–N15": 1.46, "N15–C16": 1.45, "Mo1–N24": 2.1, "C20–N24": 1.48, "N24–C25": 1.48, "Mo1–N33": 2.14, "C29–N33": 1.49, "N33–C34": 1.49}, "bader_charge_e": -0.0, "bader_charges_e": {"Mo1": 1.43, "C2": 0.25, "N6": -1.09, "C7": 0.27, "C11": 0.32, "N15": -1.05, "C16": 0.34, "C20": 0.29, "N24": -1.08, "C25": 0.28, "C29": 0.28, "N33": -1.08, "C34": 0.26}, "work_function_eV": {"the_layer_alone": 5.27, "with_it": 3.92}, "wavenumbers_cm-1": "55 58 61 100 102 105 137 143 152 158 171 177 193 202 211 221 227 241 243 251 261 270 279 287 295 304 305 323 332 346 354 393 457 468 484 509 517 521 528 863 865 877 912 977 983 994 1025 1047 1050 1054 1058 1079 1087 1092 1096 1110 1112 1119 1124 1171 1181 1192 1213 1370 1376 1378 1385 1396 1400 1403 1406 1413 1415 1416 1418 1420 1425 1430 1432 1436 1440 1445 1446 1450 1453 1459 1468 2839 2856 2863 2891 2899 2903 2909 2912 2922 2953 2964 2966 2971 2975 2988 3004 3007 3011 3032 3035 3045 3071 3079 3081", "to_the_nearest_spectators_Å": ["H35–O(l) 2.21", "H3–O(l) 2.24", "H28–O(l) 2.25"], "structure_Å": "Mo1 0.00 0.00 2.31; C2 0.09 -3.00 2.46; H3 0.62 -3.94 2.24; H4 -0.03 -2.89 3.55; H5 -0.90 -3.06 1.98; N6 0.87 -1.85 1.91; C7 2.26 -1.95 2.42; H8 2.26 -2.11 3.51; H9 2.75 -2.82 1.96; H10 2.85 -1.07 2.15; C11 1.02 -0.02 5.05; H12 0.94 -0.86 5.77; H13 1.28 0.89 5.64; H14 1.87 -0.24 4.39; N15 -0.23 0.15 4.32; C16 -1.25 0.58 5.26; H17 -1.38 -0.16 6.07; H18 -0.95 1.53 5.75; H19 -2.22 0.74 4.79; C20 0.12 3.03 2.65; H21 0.06 2.98 3.75; H22 0.62 3.97 2.35; H23 -0.88 3.05 2.22; N24 0.91 1.88 2.14; C25 2.24 1.95 2.78; H26 2.14 2.08 3.87; H27 2.79 2.84 2.41; H28 2.85 1.07 2.56; C29 -2.87 1.30 2.26; H30 -3.95 1.11 2.10; H31 -2.74 1.74 3.26; H32 -2.55 2.03 1.51; N33 -2.12 0.02 2.09; C34 -2.76 -1.06 2.89; H35 -3.85 -0.97 2.83; H36 -2.46 -1.03 3.94; H37 -2.49 -2.04 2.48; Mo(s) 0.63 -1.65 -0.23; Mo(s) -1.44 -0.13 0.04; Mo(s) 0.52 1.40 0.05; O(l) -5.26 -1.72 1.29; O(l) 1.16 -5.93 1.36; O(l) 3.81 0.76 0.54"}, "doubts": ["Some of these results are doubtful; see the notes after them."], "notes_on_the_results": {"doubts": ["In rev-vdW-DF2 1 of 4 starts of Mo(N(CH3)2)4* on the clean face didn't stay as they were. The lowest of those became Mo(N(CH3)2)2* + 2 N(CH3)2*, 1.67 eV below the given state, which may be short-lived."]}, "run_times": ["a search for a fragment's layers with the learned potential PET-MAD (139 atoms): 3,742 s on 16 vCPUs (AMD EPYC).", "anneals by molecular dynamics, and relaxations with a learned potential, and not DFT (117 atoms): 138 s on one shared H100.", "relaxations with a learned potential, and not DFT, 2 runs (117 to 154 atoms): 1 to 5 s each on one shared H100.", "rev-vdW-DF2 relaxation of a slab in our DFT code, 11 runs (117 to 154 atoms): 170 to 5,314 s each on 16 vCPUs (AMD EPYC, Intel Xeon).", "rev-vdW-DF2 single point on a slab in our DFT code, with a search for lower electronic states, 5 runs (117 to 154 atoms): 96 to 2,484 s each on 16 vCPUs (AMD EPYC, Intel Xeon).", "a search for a fragment's poses with the learned potential PET-MAD (136 atoms): 3,778 s on 16 vCPUs (Intel Xeon).", "a search for a fragment's poses among spectators with the learned potential PET-MAD (154 atoms): 3,132 s on 16 vCPUs (Intel Xeon).", "a search for spectators' places around a held fragment with the learned potential PET-MAD (154 atoms): 249 s on 16 vCPUs (AMD EPYC).", "r²SCAN+rVV10 single point on a slab in our DFT code, with a search for lower electronic states, 3 runs (117 to 154 atoms): 433 to 2,079 s each on 16 vCPUs (AMD EPYC).", "optB88-vdW single point on a slab in our DFT code, with a search for lower electronic states, 3 runs (117 to 154 atoms): 104 to 1,106 s each on 16 vCPUs (AMD EPYC, Intel Xeon).", "RPBE single point on a slab in our DFT code, with a search for lower electronic states, 3 runs (117 to 154 atoms): 64 to 858 s each on 16 vCPUs (AMD EPYC, Intel Xeon).", "rev-vdW-DF2 force constants of an adsorbate by finite differences in our DFT code, 7 runs (154 atoms): 1,295 to 6,280 s each on 16 vCPUs (AMD EPYC, Intel Xeon).", "rev-vdW-DF2 relaxation with a molecule's height held in our DFT code, with the learned potential PET-MAD choosing the steps (154 atoms): 2,518 s on 16 vCPUs (AMD EPYC)."]}